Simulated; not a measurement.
{"formula": "Cu2AuPSe4", "space_group": "I-42m", "property": "lattice thermal conductivity", "of": {"temperature_K": 300}, "method": {"name": "harmonic phonons by finite displacements in r²SCAN", "program": "Our DFT code for the forces and phonopy 4.13 for the interpolation, with our own scripts for the force constants and sums", "known_error": "In our tests of r²SCAN, 11 of 136 crystals with a measured structure had an imaginary mode, and in 7 crystals whose lowest mode was at 20i to 73i cm⁻¹, VASP's lay within 9 cm⁻¹ of it."}, "notes": ["The electrons are smeared by 0.15 eV, which weakens any anomaly that comes from the Fermi surface.", "In a metal an imaginary mode can depend on the functional: in our test on a compound without moments, one of about 70i cm⁻¹ in r²SCAN was a real 75 in PBEsol.", "The k-points can move a metal's low modes far: in our tests a denser mesh raised one by half in one metal, and made a large imaginary one real in another.", "The values leave out spin–orbit coupling.", "The remaining notes are on the crystal's structure and ground state.", "The ground state's two gaps alone don't show whether spin–orbit coupling has inverted the bands.", "r²SCAN puts Cu's and Ag's filled d levels too high, so such a compound's gap is typically 0.6 to 1.1 eV too narrow, and can close."], "structure": {"cell": {"a": 5.71, "c": 10.594}, "sites": [["Cu", "4d", 0, 0.5, 0.25], ["Au", "2a", 0, 0, 0], ["P", "2b", 0, 0, 0.5], ["Se", "8i", 0.2255, 0.2255, 0.3706]], "relaxed_in": "r²SCAN", "starting_structure": "a calculated one from the Alexandria database"}, "values": {"conductivity_W_per_m_K": null}, "ground_state": {"method": "r²SCAN", "program": "our DFT code", "energy_above_hull_meV_per_atom": 58, "magnetic_order": "none"}, "notes_on_the_results": {"notes": ["No conductivity was calculated, since the Boltzmann equation needs every phonon to be real.", "There are imaginary modes at 1 of the 4 wavevectors that were calculated. The lowest calculated mode is 14i cm⁻¹ at Γ. It has 49% of its kinetic energy on Au, 28% on Se and 22% on Cu, and moves the atoms mostly perpendicular to c. Au moves furthest. So the crystal, as calculated, would probably distort at 0 K, unless zero-point motion prevents it. Heat can make such a structure stable, which harmonic phonons can't show."]}, "run_times": {"this_property": ["Our DFT code, r²SCAN single point, 2 runs (8 atoms): 27 s (576 k-points) and 50 s (1,152 k-points) on 4 vCPUs (AMD EPYC).", "Our DFT code, r²SCAN single point, 68 runs: from 25 s (8 atoms, 576 k-points) to 2.2 min (16 atoms, 576 k-points) on 16 vCPUs (AMD EPYC), summing to 76 min.", "phonopy, phonon spectrum and thermal properties from given force constants (8 atoms): 2 s on 4 vCPUs (AMD EPYC).", "phonopy, phonon density of states from given force constants (8 atoms): 2 s on 4 vCPUs (AMD EPYC).", "Together these used 20 vCPU-hours."]}}